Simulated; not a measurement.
{"formula": "CaLaCuS3", "space_group": "Pnma", "property": "Bader charges", "method": {"name": "r²SCAN, with Bader's analysis of the density", "program": "our DFT code", "known_error": "In our tests on over 100 crystals, our DFT code's and VASP's mean charges of an element differed by 0.01 e in the median, and by about 0.3 e at most, in perchlorates, where our DFT code's match a calculation with all the electrons."}, "notes": ["Sites are numbered by element in the order of the structure's list, and are given only where an element's atoms differ by 0.05 e or more.", "A Bader charge is not an oxidation state: in a salt it's usually smaller, and in an alloy it also counts how the atoms share the space.", "Our own script averages the atoms' charges, and gives any maximum of the density on a bond between two like atoms of a non-metal or metalloid to those atoms.", "The remaining notes are on the crystal's structure and ground state.", "r²SCAN puts Cu's and Ag's filled d levels too high, so such a compound's gap is typically 0.6 to 1.1 eV too narrow, and can close."], "values": {"mean_charges_e": {"Ca": 1.54, "La": 1.88, "Cu": 0.45, "S": -1.29}, "charges_of_unlike_sites_e": {"S1": -1.22, "S2": -1.37, "S3": -1.28}, "mean_basin_volumes_Å3": {"Ca": 13.6, "La": 20.6, "Cu": 13.0, "S": 26.7}}, "structure": {"cell": {"a": 8.011, "b": 3.996, "c": 15.922}, "sites": [["Ca", "4c", 0.0856, 0.25, 0.2227], ["La", "4c", 0.2484, 0.25, 0.9593], ["Cu", "4c", 0.1228, 0.25, 0.6343], ["S", "4c", 0.0103, 0.25, 0.4013], ["S", "4c", 0.1795, 0.25, 0.7774], ["S", "4c", 0.3812, 0.25, 0.571]], "relaxed_in": "r²SCAN", "starting_structure": "a calculated one from the Open Quantum Materials Database"}, "ground_state": {"method": "r²SCAN", "program": "our DFT code", "energy_above_hull_meV_per_atom": 26, "magnetic_order": "none"}, "run_times": {"this_property": ["Our DFT code, r²SCAN single point with Bader charges (24 atoms, 80 k-points): 18 s on 16 vCPUs (AMD EPYC)."]}}